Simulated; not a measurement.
{"about": "The threshold displacement energy is the least kinetic energy that one atom of a crystal has to be given for a defect to be left behind. It decides which ions and electrons damage the crystal in plasma etching, ion implantation and electron microscopy, and it depends strongly on the direction of the kick.", "case": "B, bonded to 3 N, in BN (hexagonal BN structure), kicked in one direction (about 3° off [1 1 −2 0], 33° from pointing at a bonded neighbour)", "series": ["Displacing B, bonded to 3 N, in BN (hexagonal BN structure), as the kick's direction (indexed in hexagonal axes) changes", "Displacing an atom A, bonded to 3 X, in crystals AX of the hexagonal BN structure, with the kick's direction fixed (about 3° off [1 1 −2 0], 33° from pointing at a bonded neighbour), as the crystal changes"], "method": "Born–Oppenheimer molecular dynamics in r²SCAN, in VASP (plane waves to 400 eV, the PAW files B_GW, N_GW_new, the Γ point alone, no spin, and Gaussian smearing of 0.1 eV), in a cell of 192 atoms at the lattice constants of r²SCAN+rVV10. One atom of the relaxed crystal is given the kick, and our own velocity Verlet integrator moves the atoms on VASP's forces. Friction on the half of the atoms that lie farthest from the kick stands in for the rest of the crystal. A trajectory ends once every atom is back on a site of its own element, though not necessarily its first one, or once the damage has stopped changing. What is left is then relaxed, and counts as damage if an atom is still out of place and the cell lies over 0.5 eV above the perfect one. The kick is raised in strides of 20%, or more while no atom gets far, and the first stride that leaves damage is halved. Where an atom first went over 1.8 bonds and came back, at under two thirds of the threshold, the kicks 9.5% on either side are tried too. This is the bulk crystal, in which the next layer stops an atom that would leave a monolayer.", "limits": "The nuclei are classical and start at rest, with no thermal or zero-point motion, which would blur the threshold. The electrons stay in their lowest state without spin, so excited states and doping play no part. The cell as a whole is neutral, though a vacancy and an interstitial in it can take opposite charges. Damage counts as lasting if it's still there at the end, however small the barrier to its healing, so much of it may not survive at room temperature. A stronger kick doesn't always leave more damage, and a narrow window of damage can be missed between the kicks that were tried, or below them.", "tests_of_the_method": "The cell's size, the friction and the rules for ending a trajectory were tested without DFT, on 180 thresholds in eight classical models of Si, diamond, SiC, GaN, CdTe, quartz and MgO, against longer runs in cells of about 4,000 atoms with no friction, and with the damage relaxed in both. Of the thresholds for any damage, 60% were the same and 86% within 20%, but 8% differed by over a factor of 1.5, and those for a vacancy and an interstitial did about as well. In the same models a search in steps of 9.5% found a lower window of damage in a tenth of the cases, a median 30% lower. The PAW files' errors at short range are from two free atoms' energy in r²SCAN, in VASP at 400 eV, less that with all electrons, in PySCF. Of 24 relaxed vacancy–interstitial pairs that were drawn at random (in Al2O3, AlN, GaAs, Ge, MgO, Si3N4, SiC, SiGe, SiO2), and run for 0.5 ps at about 250 K, 24 lasted. ", "lab_check": "In crystals of this sort these thresholds haven't been checked against measurements. In oxides, the same method's least thresholds for O came out 60% and 72% under two measured ones.", "crystal_in_r²SCAN": {"name": "BN (hexagonal BN structure)", "axes_in_which_directions_are_indexed_Å": {"a": [2.498, 0.0, 0.0], "b": [-1.249, 2.164, 0.0], "c": [0.0, 0.0, 6.498]}, "volume_per_atom_Å³": 8.78, "masses_Da": {"B": 10.81, "N": 14.01}, "shortest_distance_between_the_supercell's_images_Å": 13.0, "the_struck_atom's_bonds_Å": {"N": [1.44, 1.44, 1.44]}, "note": "The cell, and so its axes and volume, are r²SCAN+rVV10's.", "the_struck_atom's_Bader_charge": 2.22, "mean_Bader_charges": {"B": 2.21, "N": -2.22}}, "direction": {"name": "about 3° off [1 1 −2 0], 33° from pointing at a bonded neighbour", "unit_vector": [0.543, 0.839, 0.013], "atoms_near_its_line": [{"element": "N", "ahead_Å": 1.21, "aside_Å": 0.78}, {"element": "B", "ahead_Å": 2.5, "aside_Å": 0.13}, {"element": "N", "ahead_Å": 2.57, "aside_Å": 1.31}, {"element": "N", "ahead_Å": 3.71, "aside_Å": 0.91}, {"element": "B", "ahead_Å": 4.99, "aside_Å": 0.26}]}, "threshold_displacement_energy_in_r²SCAN": {"for_any_lasting_damage": {"eV": 77.5, "between_eV": [74.0, 81.0]}, "for_a_vacancy_and_an_interstitial": {"eV": 77.5, "between_eV": [74.0, 81.0]}, "about": "Each is the middle of the two kicks that it lies between. The second needs an empty site: one that is left over when as many sites as possible are each given an atom of their own, within 0.8 of their shortest bond, or 0.65 for an atom of another element that has a nearer site. The second is usually sought up to three times the first, or 153 eV. The first also counts switched bonds and swapped atoms, if they cost over 0.5 eV. Either counts damage among any of the crystal's elements, and not only the struck one."}, "kicks_tried_in_r²SCAN": [{"kick_eV": 11.9, "outcome": "no damage: the crystal healed", "farthest_move_of_the_struck_atom_Å": 1.0, "most_kinetic_energy_of_another_atom_eV": 2.6, "fs": 56, "steps": 39, "drift_in_energy_as_percent_of_the_kick": 1.0}, {"kick_eV": 14.3, "outcome": "no damage: the crystal healed", "farthest_move_of_the_struck_atom_Å": 1.32, "most_kinetic_energy_of_another_atom_eV": 3.1, "fs": 71, "steps": 48, "drift_in_energy_as_percent_of_the_kick": 0.7}, {"kick_eV": 17.2, "outcome": "no damage: the crystal healed", "farthest_move_of_the_struck_atom_Å": 1.53, "most_kinetic_energy_of_another_atom_eV": 3.5, "fs": 60, "steps": 44, "drift_in_energy_as_percent_of_the_kick": 0.2}, {"kick_eV": 20.6, "outcome": "no damage: the crystal healed", "farthest_move_of_the_struck_atom_Å": 1.66, "most_kinetic_energy_of_another_atom_eV": 4.1, "fs": 59, "steps": 47, "drift_in_energy_as_percent_of_the_kick": 0.4}, {"kick_eV": 24.8, "outcome": "no damage: the crystal healed", "farthest_move_of_the_struck_atom_Å": 1.75, "most_kinetic_energy_of_another_atom_eV": 4.6, "fs": 69, "steps": 57, "drift_in_energy_as_percent_of_the_kick": 0.2}, {"kick_eV": 29.7, "outcome": "no damage: the crystal healed", "farthest_move_of_the_struck_atom_Å": 1.83, "most_kinetic_energy_of_another_atom_eV": 5.3, "fs": 69, "steps": 62, "drift_in_energy_as_percent_of_the_kick": 0.2}, {"kick_eV": 35.7, "outcome": "no damage: the crystal healed", "farthest_move_of_the_struck_atom_Å": 1.9, "most_kinetic_energy_of_another_atom_eV": 5.8, "fs": 72, "steps": 67, "drift_in_energy_as_percent_of_the_kick": -0.1}, {"kick_eV": 42.8, "outcome": "no damage: the crystal healed", "farthest_move_of_the_struck_atom_Å": 1.97, "most_kinetic_energy_of_another_atom_eV": 8.5, "fs": 72, "steps": 71, "drift_in_energy_as_percent_of_the_kick": -0.3}, {"kick_eV": 51.4, "outcome": "no damage: the crystal healed", "farthest_move_of_the_struck_atom_Å": 2.05, "most_kinetic_energy_of_another_atom_eV": 13.2, "fs": 134, "steps": 118, "drift_in_energy_as_percent_of_the_kick": 0.5}, {"kick_eV": 61.6, "outcome": "no damage: the crystal healed", "farthest_move_of_the_struck_atom_Å": 2.12, "most_kinetic_energy_of_another_atom_eV": 19.6, "fs": 129, "steps": 115, "drift_in_energy_as_percent_of_the_kick": -0.2}, {"kick_eV": 74.0, "outcome": "no damage: the crystal healed", "farthest_move_of_the_struck_atom_Å": 2.2, "most_kinetic_energy_of_another_atom_eV": 27.1, "fs": 172, "steps": 143, "drift_in_energy_as_percent_of_the_kick": -0.3}, {"kick_eV": 81.0, "outcome": "damage (empty sites: 1 N; atoms between sites or sharing one: 1 N)", "farthest_move_of_the_struck_atom_Å": 2.25, "most_kinetic_energy_of_another_atom_eV": 32.0, "stored_energy_eV": 11.16, "fs": 325, "steps": 208, "drift_in_energy_as_percent_of_the_kick": -0.4}, {"kick_eV": 88.7, "outcome": "damage (empty sites: 1 N; atoms between sites or sharing one: 1 B and 2 N)", "farthest_move_of_the_struck_atom_Å": 2.3, "most_kinetic_energy_of_another_atom_eV": 36.3, "stored_energy_eV": 17.05, "fs": 273, "steps": 178, "drift_in_energy_as_percent_of_the_kick": -0.6}], "course_of_the_weakest_damaging_kick_in_r²SCAN": {"kick_eV": 81.0, "columns": ["fs", "the struck atom's distance from its site, Å", "its kinetic energy, eV", "the cell's potential energy, eV"], "rows": [[2.08, 0.76, 64.08, 15.96], [3.02, 1.06, 57.21, 18.51], [4.75, 1.58, 49.81, 21.45], [7.01, 2.11, 21.15, 42.11], [10.06, 2.22, 1.46, 32.86], [15.5, 2.03, 1.46, 43.47], [22.48, 1.75, 1.58, 54.26], [34.98, 1.32, 1.72, 49.76], [51.52, 0.74, 3.02, 48.87], [76.46, 0.62, 0.92, 40.27], [114.05, 0.56, 1.05, 34.95], [170.71, 0.34, 0.82, 25.97], [257.54, 0.56, 0.58, 22.1]], "highest_potential_energy": {"eV": 56.74, "as_percent_of_the_kick": 70, "fs": 24.4, "the_struck_atom's_distance_from_its_site_Å": 1.67}, "most_kinetic_energy_of_another_atom": {"element": "N", "eV": 32.01, "fs": 9.5}, "closest_approaches_Å": {"B–B": 1.04, "B–N": 0.82, "N–N": 1.34}, "error_of_the_PAW_files_for_two_free_atoms_that_close_as_percent_of_the_kick": {"B–B": 0.2, "B–N": 0.5, "N–N": 0.0}}, "what_it_leaves_in_r²SCAN": {"kick_eV": 81.0, "the_struck_atom_ends": "on its own site, 0.0 Å from its start", "empty_sites": [{"element": "N", "from_the_struck_atom's_site_Å": 2.88}], "atoms_out_of_place": 1, "those_atoms": [{"atom": "another N (number 47)", "moved_Å": 3.13, "nearest_site": "N", "from_that_site_Å": 1.56, "from_the_nearest_empty_site_or_its_periodic_image_Å": 3.13, "neighbours_Å": [["B", 1.45], ["B", 1.53], ["N", 1.56]]}], "atoms_that_took_a_like_atom's_site": 0, "stored_energy_eV": 11.16, "stored_as_percent_of_the_kick": 14}, "energies_by_method": {"about": "Single points in VASP, without spin, on the r²SCAN structures from the kick of 81.0 eV, each less the perfect cell's energy in the same method. They show how far the methods agree on the energies behind the threshold, and aren't thresholds themselves.", "potential_energy_of_its_highest_frame": {"r²SCAN": {"eV": 56.74}, "PBEsol": {"eV": 54.64, "percent_over_r²SCAN": -3.7}, "RPBE": {"eV": 55.48, "percent_over_r²SCAN": -2.2}, "HSE06": {"eV": 57.21, "percent_over_r²SCAN": 0.8}, "with_other_settings": {"r²SCAN on four k-points": {"eV": 56.75, "percent_over_r²SCAN": 0.0}, "r²SCAN at 900 eV, with the PAW files B_h_GW, N_h_GW": {"eV": 56.89, "percent_over_r²SCAN": 0.3}}, "the_methods_agree_on_its_sign": true}, "energy_stored_in_the_relaxed_damage": {"r²SCAN": {"eV": 11.16}, "PBEsol": {"eV": 10.46, "percent_over_r²SCAN": -6.3}, "RPBE": {"eV": 10.66, "percent_over_r²SCAN": -4.5}, "HSE06": {"eV": 11.33, "percent_over_r²SCAN": 1.5}, "with_other_settings": {"r²SCAN on four k-points": {"eV": 11.18, "percent_over_r²SCAN": 0.2}, "r²SCAN at 900 eV, with the PAW files B_h_GW, N_h_GW": {"eV": 11.18, "percent_over_r²SCAN": 0.2}}, "the_methods_agree_on_its_sign": true}, "spin": "In r²SCAN, a start from parallel moments on the atoms around the damage finds no lower state with spin."}, "projectiles_from_r²SCAN's_threshold_for_any_damage": {"about": "The least energy with which each could hand a free atom of this element 77.5 eV, in one head-on collision. These aren't a real ion's thresholds: it loses energy on its way in and pushes on several atoms at once, but in a compound can hand on more by way of another element's atom.", "ions_eV": {"H": 248.0, "He": 98.3, "B": 77.5, "F": 83.8, "Ar": 116.0, "As": 176.0, "Xe": 276.0}, "electron_keV": 296.0}, "structures": {"about": "Lengths are in Å, positions are Cartesian, and atoms are counted from 0.", "primitive_cell": {"symbols": ["B", "B", "N", "N"], "cell": [[2.4985, 0.0, 0.0], [-1.2492, 2.1637, 0.0], [0.0, 0.0, 6.4979]], "positions": [[0.0, 1.4425, 1.6245], [1.2492, 0.7212, 4.8734], [0.0, 1.4425, 4.8734], [1.2492, 0.7212, 1.6245]]}, "struck_atom_of_the_primitive_cell": 0, "supercell_in_primitive_vectors": [[0, 0, 2], [5, 4, 1], [-1, 4, 1]], "struck_atom_of_the_supercell": {"number": 0, "starts_at": [0.0, 1.442, 1.624]}, "supercell_after_the_kick_of_81.0_eV": {"symbols": ["B", "B", "N", "N", "B", "B", "N", "N", "B", "B", "N", "N", "B", "B", "N", "N", "B", "B", "N", "N", "B", "B", "N", "N", "B", "B", "N", "N", "B", "B", "N", "N", "B", "B", "N", "N", "B", "B", "N", "N", "B", "B", "N", "N", "B", "B", "N", "N", "B", "B", "N", "N", "B", "B", "N", "N", "B", "B", "N", "N", "B", "B", "N", "N", "B", "B", "N", "N", "B", "B", "N", "N", "B", "B", "N", "N", "B", "B", "N", "N", "B", "B", "N", "N", "B", "B", "N", "N", "B", "B", "N", "N", "B", "B", "N", "N", "B", "B", "N", "N", "B", "B", "N", "N", "B", "B", "N", "N", "B", "B", "N", "N", "B", "B", "N", "N", "B", "B", "N", "N", "B", "B", "N", "N", "B", "B", "N", "N", "B", "B", "N", "N", "B", "B", "N", "N", "B", "B", "N", "N", "B", "B", "N", "N", "B", "B", "N", "N", "B", "B", "N", "N", "B", "B", "N", "N", "B", "B", "N", "N", "B", "B", "N", "N", "B", "B", "N", "N", "B", "B", "N", "N", "B", "B", "N", "N", "B", "B", "N", "N", "B", "B", "N", "N", "B", "B", "N", "N", "B", "B", "N", "N"], "cell": [[0.0, 0.0, 12.9958], [7.4954, 8.6549, 6.4979], [-7.4954, 8.6549, 6.4979]], "positions": [[0.0, 1.4, 1.66], [1.25, 0.76, 4.89], [0.0, 1.48, 4.88], [1.25, 0.71, 1.67], [0.0, 1.41, 8.1], [1.24, 0.76, 11.33], [-0.01, 1.48, 11.35], [1.25, 0.69, 8.11], [-1.25, 3.59, 8.1], [0.0, 2.92, 11.33], [-1.25, 3.64, 11.36], [0.0, 2.86, 8.1], [-1.23, 3.57, 14.63], [0.0, 2.92, 17.88], [-1.25, 3.64, 17.87], [0.05, 2.85, 14.65], [-2.5, 5.76, 8.09], [-1.25, 5.09, 11.36], [-2.5, 5.81, 11.37], [-1.25, 5.03, 8.09], [-2.49, 5.73, 14.61], [-1.25, 5.08, 17.86], [-2.5, 5.8, 17.84], [-1.23, 5.01, 14.62], [-3.76, 7.93, 8.1], [-2.5, 7.25, 11.38], [-3.75, 7.97, 11.38], [-2.51, 7.2, 8.06], [-3.74, 7.9, 14.62], [-2.5, 7.23, 17.81], [-3.76, 7.94, 17.79], [-2.49, 7.17, 14.61], [-5.0, 10.04, 8.13], [-3.75, 9.41, 11.39], [-5.0, 10.13, 11.39], [-3.78, 9.39, 8.07], [-4.99, 10.07, 14.61], [-3.79, 9.37, 17.81], [-5.01, 10.13, 17.79], [-3.74, 9.34, 14.62], [1.25, 3.58, 8.1], [2.51, 2.94, 11.29], [1.24, 3.65, 11.3], [2.5, 2.85, 8.11], [1.3, 3.55, 14.65], [2.5, 2.92, 17.91], [1.25, 3.64, 17.89], [4.91, 2.07, 12.8], [0.0, 5.75, 8.1], [1.24, 5.09, 11.31], [-0.01, 5.81, 11.35], [1.25, 5.02, 8.1], [0.02, 5.72, 14.61], [1.25, 5.08, 17.89], [0.0, 5.79, 17.85], [1.28, 4.97, 14.63], [-1.25, 7.93, 8.07], [-0.01, 7.25, 11.37], [-1.25, 7.97, 11.38], [0.0, 7.19, 8.11], [-1.24, 7.89, 14.62], [0.01, 7.23, 17.84], [-1.24, 7.94, 17.8], [0.01, 7.16, 14.61], [-2.5, 10.15, 7.71], [-1.25, 9.41, 11.4], [-2.5, 10.13, 11.42], [-1.24, 9.35, 8.02], [-2.49, 10.06, 14.62], [-1.21, 9.37, 17.84], [-2.5, 10.05, 17.9], [-1.24, 9.34, 14.63], [-3.74, 12.23, 14.62], [-2.51, 11.63, 18.17], [-3.77, 12.33, 17.78], [-2.49, 11.51, 14.63], [-3.72, 12.25, 21.28], [-2.5, 11.57, 24.42], [-3.75, 12.3, 24.43], [-2.54, 11.53, 21.39], [2.5, 5.74, 8.11], [3.74, 5.09, 11.29], [2.49, 5.82, 11.3], [3.75, 5.02, 8.11], [2.51, 5.75, 14.66], [3.75, 5.08, 17.92], [2.5, 5.8, 17.9], [3.73, 5.01, 14.73], [1.25, 7.91, 8.12], [2.49, 7.25, 11.34], [1.24, 7.97, 11.37], [2.5, 7.18, 8.11], [1.25, 7.9, 14.61], [2.5, 7.25, 17.89], [1.25, 7.97, 17.86], [2.5, 7.18, 14.63], [-0.01, 10.06, 8.12], [1.24, 9.41, 11.39], [0.0, 10.13, 11.41], [1.25, 9.35, 8.14], [0.0, 10.06, 14.62], [1.25, 9.41, 17.86], [0.0, 10.13, 17.86], [1.25, 9.34, 14.61], [-1.25, 12.23, 14.63], [-0.01, 11.59, 17.85], [-1.23, 12.32, 17.85], [0.0, 11.51, 14.62], [-1.27, 12.23, 21.29], [-0.01, 11.57, 24.42], [-1.25, 12.3, 24.43], [-0.02, 11.51, 21.19], [-2.5, 14.39, 14.62], [-1.24, 13.74, 17.83], [-2.5, 14.47, 17.83], [-1.25, 13.67, 14.62], [-2.49, 14.39, 21.22], [-1.25, 13.74, 24.42], [-2.5, 14.46, 24.42], [-1.25, 13.68, 21.25], [3.75, 7.9, 8.12], [4.99, 7.25, 11.35], [3.74, 7.97, 11.36], [5.0, 7.18, 8.12], [3.75, 7.9, 14.63], [4.99, 7.25, 17.91], [3.75, 7.97, 17.9], [5.0, 7.18, 14.66], [2.5, 10.07, 8.14], [3.74, 9.41, 11.38], [2.49, 10.13, 11.39], [3.75, 9.35, 8.13], [2.5, 10.07, 14.61], [3.75, 9.41, 17.88], [2.5, 10.13, 17.87], [3.75, 9.34, 14.61], [1.25, 12.23, 14.62], [2.49, 11.58, 17.86], [1.25, 12.3, 17.84], [2.5, 11.51, 14.61], [1.24, 12.23, 21.16], [2.49, 11.57, 24.39], [1.24, 12.29, 24.41], [2.5, 11.51, 21.14], [0.0, 14.4, 14.63], [1.25, 13.74, 17.84], [0.01, 14.47, 17.83], [1.25, 13.68, 14.62], [0.0, 14.4, 21.18], [1.24, 13.73, 24.4], [0.0, 14.46, 24.41], [1.25, 13.67, 21.16], [-1.25, 16.56, 14.63], [0.0, 15.91, 17.85], [-1.25, 16.63, 17.86], [0.0, 15.84, 14.63], [-1.25, 16.56, 21.14], [-0.01, 15.9, 24.39], [-1.25, 16.62, 24.39], [0.0, 15.84, 21.14], [5.0, 10.07, 8.13], [6.24, 9.41, 11.38], [4.99, 10.13, 11.38], [6.25, 9.35, 8.14], [5.0, 10.07, 14.61], [6.24, 9.41, 17.87], [4.99, 10.13, 17.88], [6.25, 9.35, 14.61], [3.75, 12.24, 14.6], [4.99, 11.58, 17.86], [3.75, 12.3, 17.86], [5.0, 11.51, 14.6], [3.75, 12.23, 21.12], [4.99, 11.57, 24.38], [3.74, 12.29, 24.38], [5.02, 11.51, 21.12], [2.5, 14.4, 14.62], [3.75, 13.74, 17.86], [2.5, 14.46, 17.86], [3.75, 13.68, 14.6], [2.5, 14.39, 21.13], [3.74, 13.73, 24.36], [2.49, 14.45, 24.37], [3.76, 13.67, 21.12], [1.25, 16.56, 14.64], [2.5, 15.91, 17.87], [1.25, 16.63, 17.87], [2.5, 15.85, 14.63], [1.25, 16.56, 21.12], [2.48, 15.89, 24.34], [1.24, 16.62, 24.35], [2.5, 15.83, 21.12]]}}, "run_times": ["r²SCAN+rVV10 relaxation of the crystal's own cell in VASP (4 atoms): 203 s on 16 vCPUs (Intel Xeon).", "r²SCAN relaxation in VASP (192 atoms): 272 s on 32 vCPUs (Intel Xeon).", "a leg of a r²SCAN trajectory in VASP, 19 runs (192 atoms): 369 to 3,669 s each on 32 vCPUs (AMD EPYC, Intel Xeon).", "r²SCAN relaxation after a trajectory, in VASP, 2 runs (192 atoms): 597 to 690 s each on 32 vCPUs (AMD EPYC, Intel Xeon).", "single points in VASP (r²SCAN, PBEsol, RPBE), 3 runs (192 atoms): 157 to 267 s each on 32 vCPUs (AMD EPYC, Intel Xeon).", "single point in VASP (r²SCAN), 7 runs (192 atoms): 191 to 756 s each on 32 vCPUs (AMD EPYC).", "single points in VASP (r²SCAN, HSE06), 3 runs (192 atoms): 625 to 872 s each on 32 vCPUs (AMD EPYC).", "r²SCAN single point in VASP, with Bader's charges by critic2 (192 atoms): 228 s on 32 vCPUs (AMD EPYC)."]}